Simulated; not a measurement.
{"formula": "YPtIn5", "space_group": "P4/mmm", "property": "orbital make-up of the electronic states", "method": {"name": "r²SCAN, with Löwdin's projections of the states", "program": "our DFT code", "known_error": "In our tests on 61 crystals, our DFT code and VASP agreed within 0.05 eV on a centre and 1 point on a share nine times in ten, but another choice of orbitals often changes a share by 10 to 60% of itself, and typically moves a centre by 0.1 eV, or by 0.3 for an early metal's d and 0.7 for a metal's p."}, "notes": ["Our DFT code projects the states on free atoms' orbitals, made orthogonal by Löwdin's method, and our own script averages over energy, so counts and shares are approximate.", "A shell's centre is the mean energy of the middle 80% of its filled states, over all its element's atoms, and its marks are the means around their 10% and 90% points. Its count includes its share of the bonds, so a formally empty shell has one too.", "Energies are from the Fermi level, and states are counted down to −12 eV, or −17 for Y 4d, In 5s and In 5p. A shell may have gaps between its marks, so its centre is a mean and needn't be a level. Weight in a distant band can pull a mark far out, and the centre too.", "Densities of states are of both spins, and are converged to about 5%, except beside narrow peaks and in dips. Those at the Fermi level are averaged over about 0.1 eV, so beside a steep edge they take in its tail.", "The rest of the states lies in shells that aren't named, such as most elements' outer s, or in no orbital, as between the atoms. Most metals' empty p shells aren't projected on, so their neighbours' counts and shares take in part of that weight.", "The d shell of Y is wide enough to take in part of the neighbours' states, so its weight in the filled states and at the Fermi level can be too high.", "These states are calculated without spin–orbit coupling, which would split In 5p and Pt 5d."], "structure": {"cell": {"a": 4.685, "c": 7.443}, "sites": [["Y", "1a", 0, 0, 0], ["Pt", "1b", 0, 0, 0.5], ["In", "1c", 0.5, 0.5, 0], ["In", "4i", 0, 0.5, 0.2967]], "relaxed_in": "r²SCAN", "starting_structure": "a calculated one from the Open Quantum Materials Database"}, "values": {"filled_shells": {"Y 4d": {"electrons_per_atom": 2.4, "centre_eV": -2.62, "lower_mark_eV": -6.4, "upper_mark_eV": -0.6}, "Pt 5d": {"electrons_per_atom": 9.0, "centre_eV": -3.96, "lower_mark_eV": -5.4, "upper_mark_eV": -2.4}, "In 5s": {"electrons_per_atom": 1.1, "centre_eV": -6.02, "lower_mark_eV": -9.0, "upper_mark_eV": -1.9}, "In 5p": {"electrons_per_atom": 2.0, "centre_eV": -3.64, "lower_mark_eV": -7.8, "upper_mark_eV": -0.9}}, "states_at_the_fermi_level_per_eV_per_atom": 0.38, "mean_states_per_eV_per_atom_in_ranges_from_the_fermi_level": {"−1.5 to 0 eV": 0.33, "−0.3 to 0 eV": 0.33, "0 to 0.3 eV": 0.4, "0 to 1.5 eV": 0.43}, "shares_at_the_fermi_level_percent": {"In 5p": 49, "Y 4d": 20, "In 5s": 17, "Pt 5d": 9, "the rest": 5}, "states_at_the_fermi_level_per_eV_per_atom_of_its_element": {"Y 4d": 0.53, "Pt 5d": 0.23, "In 5s": 0.092, "In 5p": 0.26}}, "ground_state": {"method": "r²SCAN", "program": "our DFT code", "energy_above_hull_meV_per_atom": 25, "magnetic_order": "none"}, "notes_on_the_results": {"notes": ["Within 1.5 eV of the Fermi level the density of states, per eV and atom and averaged over about 0.1 eV, is highest (0.60) at +1.30 eV. Within 1.5 eV of the Fermi level it is lowest (0.28) at −0.75 eV."]}, "run_times": {"this_property": ["Our DFT code, r²SCAN single point with density of states (7 atoms, 320 k-points, 1,764-point k-mesh for the density of states): 36 s on 4 vCPUs (AMD EPYC)."]}}